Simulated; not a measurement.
{"material": "amorphous Sr₀.₉Mg₀.₁O₁ on GaN", "family": "amorphous insulators on GaN and silicon carbide", "design": {"channel": "GaN", "host": "Sr", "guest": "Mg", "share": 0.1, "nitrogen": 0}, "what": "one cell of amorphous Sr₀.₉Mg₀.₁O₁", "formula": "Mg5Sr46O51", "method": "Quenched from the melt with the learned potential PET-MAD, which also gave the vibrations, and relaxed with its cell in r²SCAN (our DFT code). The gap with vibrations is from one snapshot, so its difference from the gap at rest is noisy. A gap is at Γ. It passes over one filled level for every 20 anions, and up to as many empty ones that are spread over fewer than ten atoms. Our DFT code is version 0.2.0, and VASP is version 6.6.1, in our patched build r10. PET-MAD gives forces in two ways, as the gradient of its energy and by a quicker direct prediction, which needn't agree with it. This cell was quenched with the gradient, and the glasses in the method's own check against measurements with the direct forces. The optical permittivity is from r²SCAN in VASP.", "check_against_measurements": {"summary": "Barriers for holes were compared with 18 photoemission values from three groups, mostly of simple oxides on GaN. A change of insulator within one group's values was 0.63 eV off, against 1.03 eV for predicting no change, but among the metal oxides alone it was hardly better than predicting no change. Barriers for electrons failed the same check (1.6 eV off, no better than no change), and oxynitrides, the interface's own dipole and the other properties are unchecked.", "properties": {"barrier for holes": {"bar": "missed, with an error in a change of 0.63 eV, where 0.5 was allowed and predicting no change gives 1.03", "least_change_taken_as_resolved": "0.65 eV"}}, "failed": {"barrier for electrons": "an error in a change of 1.63 eV, against a bar of 0.50 and 1.60 for predicting no change"}}, "known_limit": "Against 12 measured cases on GaN and SiC, ten of this method's conduction edges were within about 0.8 eV, as often high as low. MgO's was about 3 eV too low, and that of an oxide of Al and Ti 1.5 eV too high. So a change in the barrier for electrons between insulators was no better than predicting none.", "caveats": ["By our own rule, a cell is partly crystallised if its cations' strongest Bragg peak is over half a perfect crystal's. Glassy ones have 0.15 to 0.4 of it, and some lie between.", "The hybrid's gaps of these glasses can miss those of real films by about 2 eV either way. Silica's is 9.9 eV against a measured 8.9 (Afanas'ev and Stesmans, 2000), and MgO's barriers on GaN are 2.3 eV for holes and 0.1 for electrons, against a measured 1.2 and 2.8 (Supardan and colleagues, 2019)."], "quench_ps": 13.8, "partly_crystallised": false, "density_g_cm3": 4.323, "optical_permittivity_zz": 3.333, "gap_ev": {"r2scan": 2.893, "hse06": 3.811, "dielectric_dependent_pbe0": 4.958, "dielectric_dependent_pbe0_with_vibrations": 4.848}, "cations": {"Mg": {"anions_around": 4.0, "median_bond_angstrom": 1.985}, "Sr": {"anions_around": 5.239, "median_bond_angstrom": 2.532}}, "largest_force_left_ev_angstrom": 0.033, "structure_from_learned_potential": {"lattice_angstrom": [[12.398, 0.0, 0.0], [0.0, 12.398, 0.0], [0.0, 0.0, 12.398]], "sites_fractional": [["O", 0.7605, 0.4708, 0.9423], ["Sr", 0.5375, 0.891, 0.3716], ["Sr", 0.4126, 0.9375, 0.1174], ["Sr", 0.6002, 0.7094, 0.1508], ["Sr", 0.1074, 0.9275, 0.276], ["O", 0.9011, 0.6802, 0.5311], ["Sr", 0.663, 0.0654, 0.0136], ["Sr", 0.3728, 0.2108, 0.0698], ["Mg", 0.0186, 0.5867, 0.5755], ["Sr", 0.3382, 0.6842, 0.3487], ["O", 0.5596, 0.5248, 0.1841], ["O", 0.2358, 0.5468, 0.2345], ["Sr", 0.0904, 0.4165, 0.0937], ["Sr", 0.1533, 0.2558, 0.8422], ["Sr", 0.6159, 0.8278, 0.8075], ["O", 0.2727, 0.0595, 0.1718], ["O", 0.4458, 0.1744, 0.6863], ["O", 0.0279, 0.9202, 0.8076], ["Sr", 0.5157, 0.6504, 0.5836], ["O", 0.8319, 0.9734, 0.5931], ["Sr", 0.0725, 0.5305, 0.828], ["Mg", 0.1379, 0.0205, 0.7608], ["O", 0.9543, 0.2469, 0.4628], ["O", 0.5948, 0.9808, 0.1904], ["O", 0.5364, 0.86, 0.6008], ["Sr", 0.9267, 0.7643, 0.7386], ["O", 0.2207, 0.0788, 0.8828], ["Sr", 0.7743, 0.2677, 0.5308], ["O", 0.1156, 0.5135, 0.4662], ["Sr", 0.6143, 0.5185, 0.8213], ["O", 0.4092, 0.3009, 0.2453], ["Sr", 0.4048, 0.3497, 0.617], ["Sr", 0.7336, 0.7929, 0.5587], ["O", 0.1377, 0.8595, 0.0564], ["Sr", 0.581, 0.1561, 0.286], ["O", 0.0097, 0.356, 0.9227], ["O", 0.43, 0.5535, 0.7432], ["Sr", 0.8363, 0.6874, 0.3308], ["Sr", 0.8485, 0.3657, 0.81], ["Sr", 0.4129, 0.6736, 0.9035], ["O", 0.1056, 0.1493, 0.6759], ["Sr", 0.9454, 0.8708, 0.99], ["Sr", 0.3013, 0.137, 0.3418], ["O", 0.9537, 0.4701, 0.6653], ["Sr", 0.3349, 0.4368, 0.8751], ["O", 0.1762, 0.0067, 0.4386], ["Mg", 0.1126, 0.6028, 0.3316], ["O", 0.2486, 0.9331, 0.6808], ["O", 0.9932, 0.6843, 0.9189], ["Mg", 0.3828, 0.8448, 0.6551], ["O", 0.5929, 0.6894, 0.9578], ["O", 0.2376, 0.598, 0.9517], ["Sr", 0.6532, 0.3887, 0.0768], ["O", 0.7173, 0.2107, 0.1463], ["Sr", 0.7878, 0.9357, 0.2083], ["O", 0.6547, 0.6401, 0.4451], ["O", 0.9861, 0.3013, 0.1943], ["O", 0.2236, 0.4022, 0.7232], ["O", 0.4427, 0.7864, 0.2349], ["Sr", 0.7735, 0.5302, 0.5803], ["O", 0.9305, 0.9952, 0.3482], ["O", 0.4796, 0.0766, 0.9908], ["O", 0.2674, 0.2727, 0.4973], ["Sr", 0.7994, 0.6584, 0.9744], ["O", 0.9902, 0.5771, 0.2407], ["Sr", 0.8249, 0.0263, 0.7803], ["Sr", 0.094, 0.3307, 0.5813], ["Sr", 0.8883, 0.2284, 0.0348], ["Sr", 0.4044, 0.0305, 0.8256], ["O", 0.7317, 0.8635, 0.3796], ["O", 0.799, 0.7585, 0.1442], ["Sr", 0.1247, 0.676, 0.0989], ["Sr", 0.3858, 0.4648, 0.1293], ["O", 0.7641, 0.4128, 0.4124], ["Sr", 0.1789, 0.7989, 0.8491], ["O", 0.6778, 0.3687, 0.6884], ["Sr", 0.9465, 0.4148, 0.3459], ["O", 0.7789, 0.1928, 0.8785], ["O", 0.7989, 0.8499, 0.8653], ["Sr", 0.0097, 0.0706, 0.5203], ["Sr", 0.1317, 0.0507, 0.0456], ["O", 0.7156, 0.1211, 0.4217], ["Sr", 0.5873, 0.4797, 0.3657], ["O", 0.1533, 0.7536, 0.3447], ["Sr", 0.2852, 0.4072, 0.3689], ["O", 0.6869, 0.6608, 0.7036], ["O", 0.5006, 0.3692, 0.9555], ["Sr", 0.1604, 0.8254, 0.5324], ["O", 0.3353, 0.7416, 0.5439], ["Sr", 0.5787, 0.053, 0.5898], ["O", 0.4575, 0.0636, 0.4253], ["O", 0.9267, 0.0416, 0.0874], ["O", 0.1083, 0.6754, 0.6805], ["Sr", 0.2898, 0.0974, 0.5798], ["Sr", 0.8783, 0.1713, 0.2836], ["Mg", 0.801, 0.9893, 0.4408], ["O", 0.4131, 0.5032, 0.4756], ["O", 0.624, 0.0307, 0.7858], ["Sr", 0.5942, 0.2305, 0.8151], ["O", 0.399, 0.8312, 0.8151], ["O", 0.2444, 0.3348, 0.0117], ["Sr", 0.2675, 0.5722, 0.6186]]}, "structure_after_r2scan": {"lattice_angstrom": [[12.288, 0.151, 0.5], [0.151, 12.625, -0.386], [0.5, -0.386, 12.335]], "sites_fractional": [["O", 0.7505, 0.5005, 0.9291], ["Sr", 0.5422, 0.8977, 0.3786], ["Sr", 0.4553, 0.9205, 0.1091], ["Sr", 0.6119, 0.6949, 0.1577], ["Sr", 0.1336, 0.899, 0.2723], ["O", 0.9018, 0.6717, 0.5288], ["Sr", 0.6802, 0.087, 0.0298], ["Sr", 0.3454, 0.1794, 0.0705], ["Mg", 0.0233, 0.5836, 0.5694], ["Sr", 0.356, 0.6676, 0.3425], ["O", 0.56, 0.5183, 0.1912], ["O", 0.2537, 0.5195, 0.2372], ["Sr", 0.1036, 0.4193, 0.1044], ["Sr", 0.1583, 0.2617, 0.8472], ["Sr", 0.6, 0.8587, 0.811], ["O", 0.2696, 0.0291, 0.1681], ["O", 0.4306, 0.1758, 0.6998], ["O", 0.0231, 0.9265, 0.8004], ["Sr", 0.5183, 0.6477, 0.5896], ["O", 0.8577, 0.9544, 0.5862], ["Sr", 0.0579, 0.5381, 0.8219], ["Mg", 0.1328, 0.0267, 0.7681], ["O", 0.9633, 0.2411, 0.4652], ["O", 0.6133, 0.9905, 0.1955], ["O", 0.5363, 0.8684, 0.6015], ["Sr", 0.9271, 0.7829, 0.7153], ["O", 0.2005, 0.0845, 0.9019], ["Sr", 0.778, 0.2656, 0.5358], ["O", 0.1208, 0.5, 0.4583], ["Sr", 0.6031, 0.5093, 0.8114], ["O", 0.4045, 0.2686, 0.2372], ["Sr", 0.3986, 0.3415, 0.6178], ["Sr", 0.7293, 0.7939, 0.5627], ["O", 0.0892, 0.8579, 0.0684], ["Sr", 0.5822, 0.1613, 0.2962], ["O", 0.0089, 0.3728, 0.9288], ["O", 0.426, 0.56, 0.7471], ["Sr", 0.8417, 0.6755, 0.3376], ["Sr", 0.8488, 0.372, 0.8118], ["Sr", 0.4015, 0.6878, 0.9131], ["O", 0.0991, 0.1509, 0.6846], ["Sr", 0.9262, 0.8917, 0.9696], ["Sr", 0.3, 0.1221, 0.3382], ["O", 0.9535, 0.4729, 0.6623], ["Sr", 0.3228, 0.4546, 0.8779], ["O", 0.1867, 0.9935, 0.4395], ["Mg", 0.1267, 0.591, 0.3237], ["O", 0.2545, 0.9428, 0.6834], ["O", 0.9679, 0.7033, 0.894], ["Mg", 0.382, 0.8451, 0.6562], ["O", 0.5626, 0.7546, 0.9869], ["O", 0.208, 0.6155, 0.9318], ["Sr", 0.6617, 0.3957, 0.0601], ["O", 0.7175, 0.239, 0.161], ["Sr", 0.8011, 0.9195, 0.2077], ["O", 0.6678, 0.6309, 0.4482], ["O", 0.0089, 0.2806, 0.1913], ["O", 0.2229, 0.406, 0.7239], ["O", 0.4598, 0.7896, 0.2485], ["Sr", 0.7787, 0.532, 0.5856], ["O", 0.9435, 0.9924, 0.3338], ["O", 0.4904, 0.0719, 0.984], ["O", 0.2692, 0.264, 0.4975], ["Sr", 0.7697, 0.6884, 0.9318], ["O", 0.9991, 0.5637, 0.2423], ["Sr", 0.8259, 0.0393, 0.7692], ["Sr", 0.0944, 0.3265, 0.5873], ["Sr", 0.8933, 0.2428, 0.0401], ["Sr", 0.3858, 0.0318, 0.8297], ["O", 0.7406, 0.8563, 0.3816], ["O", 0.8207, 0.7419, 0.1282], ["Sr", 0.0267, 0.6817, 0.0797], ["Sr", 0.4006, 0.4286, 0.1274], ["O", 0.7775, 0.404, 0.4215], ["Sr", 0.1631, 0.7923, 0.8493], ["O", 0.6824, 0.3632, 0.6948], ["Sr", 0.9658, 0.4006, 0.355], ["O", 0.7691, 0.2154, 0.8956], ["O", 0.7843, 0.8737, 0.8517], ["Sr", 0.0181, 0.0683, 0.5152], ["Sr", 0.1075, 0.0465, 0.0711], ["O", 0.7213, 0.1107, 0.4322], ["Sr", 0.6067, 0.4708, 0.3659], ["O", 0.1689, 0.7363, 0.3549], ["Sr", 0.2965, 0.3963, 0.3734], ["O", 0.6776, 0.6707, 0.7153], ["O", 0.5062, 0.3966, 0.9442], ["Sr", 0.1704, 0.8229, 0.5355], ["O", 0.345, 0.7342, 0.5468], ["Sr", 0.5756, 0.0596, 0.5866], ["O", 0.4559, 0.0698, 0.431], ["O", 0.8919, 0.0564, 0.0809], ["O", 0.1059, 0.6781, 0.6697], ["Sr", 0.2937, 0.0941, 0.5777], ["Sr", 0.8795, 0.1646, 0.2822], ["Mg", 0.8153, 0.9796, 0.4403], ["O", 0.4268, 0.4886, 0.4804], ["O", 0.6351, 0.0467, 0.7618], ["Sr", 0.5848, 0.229, 0.8228], ["O", 0.3877, 0.8326, 0.8158], ["O", 0.2581, 0.3335, 0.0082], ["Sr", 0.2722, 0.5717, 0.621]]}, "run_times": ["r²SCAN and HSE06 on the channel's crystal in our DFT code (4 atoms): 11 s on 16 vCPUs (Intel Xeon).", "melt and quench of the insulator on the channel with PET-MAD, 10 runs (285 atoms): 1,253 to 2,667 s each on 16 vCPUs (AMD EPYC).", "r²SCAN relaxation of the stack in our DFT code, 10 runs (375 atoms): 675 to 1,711 s each on 16 vCPUs (Intel Xeon).", "melt, quench and vibrations of the glass with PET-MAD, on its energy's gradient, 6 runs (102 atoms): 2,313 to 3,398 s each on 4 vCPUs (AMD EPYC).", "r²SCAN relaxation of the glass in our DFT code, 6 runs (102 atoms): 207 to 859 s each on 16 vCPUs (Intel Xeon).", "levels of the glass in our DFT code, once with HSE06 and twice with dielectric-dependent PBE0, 6 runs (102 atoms): 410 to 645 s each on 16 vCPUs (Intel Xeon)."]}